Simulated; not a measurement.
{"formula": "ThAl4C4", "space_group": "I4/m", "property": "Raman spectrum", "method": {"name": "harmonic modes at Γ, from force constants, Born charges and Raman tensors by perturbation theory in r²SCAN, with Placzek's formula for a powder's areas at 532 nm and 300 K, off resonance", "program": "The DFT code, with our own scripts for the modes, their symmetries and their areas", "known_error": "In our tests on 40 insulators, half of 110 measured Raman lines were met within 1.4%, and nine in ten within 7%."}, "notes": ["Strongest means of largest area. Widths aren't calculated, and a narrow line may stand taller.", "Only a few kinds of bond are examined in naming a mode's motion, so it may also stretch others.", "Wavevectors q are in the reciprocal axes of the conventional cell. After ≡ comes the shortest equivalent one.", "The vibrations are calculated without spin–orbit coupling, which can shift them with such heavy atoms."], "caution": "Some of these results are doubtful; see the notes after them.", "structure": {"cell": {"a": 8.223, "c": 3.333}, "sites": [["Th", "2a", 0, 0, 0], ["Al", "8h", 0.1798, 0.3584, 0], ["C", "8h", 0.2475, 0.5892, 0]], "relaxed_in": "r²SCAN", "starting_structure": "a calculated one from the Materials Project"}, "values": {"lines_allowed_by_symmetry": 10, "strongest_line_cm-1": null, "strongest_line_percent_of_area": null, "strongest_line_efficiency_1e-9_per_cm_per_sr": null, "total_efficiency_1e-9_per_cm_per_sr": null, "lines": [{"frequency_cm-1": 217, "symmetry": "Bg", "area_percent_of_strongest": null, "kinetic_energy_and_motion": "C 55%, Al 45%"}, {"frequency_cm-1": 317, "symmetry": "Ag", "area_percent_of_strongest": null, "kinetic_energy_and_motion": "Al 93%"}, {"frequency_cm-1": 319, "symmetry": "Eg", "area_percent_of_strongest": null, "kinetic_energy_and_motion": "Al 77%, C 23%"}, {"frequency_cm-1": 360, "symmetry": "Bg", "area_percent_of_strongest": null, "kinetic_energy_and_motion": "Al 74%, C 26%"}, {"frequency_cm-1": 403, "symmetry": "Ag", "area_percent_of_strongest": null, "kinetic_energy_and_motion": "Al 91%"}, {"frequency_cm-1": 499, "symmetry": "Bg", "area_percent_of_strongest": null, "kinetic_energy_and_motion": "Al 74%, C 26%"}, {"frequency_cm-1": 580, "symmetry": "Ag", "area_percent_of_strongest": null, "kinetic_energy_and_motion": "C 96%"}, {"frequency_cm-1": 601, "symmetry": "Eg", "area_percent_of_strongest": null, "kinetic_energy_and_motion": "C 77%, Al 23%; stretches Al–C"}, {"frequency_cm-1": 743, "symmetry": "Ag", "area_percent_of_strongest": null, "kinetic_energy_and_motion": "C 88%; stretches Al–C"}, {"frequency_cm-1": 811, "symmetry": "Bg", "area_percent_of_strongest": null, "kinetic_energy_and_motion": "C 92%; stretches Al–C"}], "optical_modes_by_where_symmetry_allows_them": {"Raman": "4Ag + 4Bg + 2Eg", "infrared": "2Au + 4Eu", "neither Raman nor infrared": "2Bu"}, "mean_electronic_permittivity": 11.62}, "ground_state": {"method": "r²SCAN", "program": "dft", "energy_above_hull_meV_per_atom": 0, "magnetic_order": "none"}, "notes_on_the_results": {"notes": ["In r²SCAN the crystal has almost no gap, so any laser would be in resonance.", "In r²SCAN the least direct gap is only 0.57 eV, under our limit of 0.7 eV, below which a response of third order depends strongly on the gap, and may not be converged. So the lines' areas are unsettled, and nothing that rests on them counts as a value.", "By the unsettled areas, the line of largest area, at 217 cm⁻¹ and of symmetry Bg, has an efficiency of 6551 × 10⁻⁹ per cm and steradian, and 27% of the area of all the lines. Together, they have 24543 × 10⁻⁹ per cm and steradian.", "The line at 580 cm⁻¹ is 84% as strong as the strongest, so a small error could make them change places.", "In the vibration at 217 cm⁻¹, with the largest move of an atom taken as 0.1 Å, the first-order changes of length include −0.02 to +0.02 Å for Al–C (1.98 to 2.11 Å long, and changing most at 2.02) and −0.08 to +0.08 Å for Th–C (2.76 Å long).", "With a least direct gap of only 0.57 eV in r²SCAN, the Raman strengths are rough, and in our test a gap of 1.2 eV gave ZnO the wrong strongest line. They grow fast as a gap narrows, so any error in the gap shows in them, and a laser of 2.33 eV that is near the real gap, or above it, gives other strengths, by resonance.", "The lowest frequency is too near zero to tell whether the crystal would distort, since for such a vibration a real one under 25 cm⁻¹ can't be told from an imaginary one.", "An imaginary mode, Au at 24i cm⁻¹, isn't Raman-active, and so isn't among the lines.", "Its harmonic spectrum, by frozen waves, has a mode of 28i cm⁻¹ at the zone-boundary point q = (0, 0, 1) ≡ (1, 0, 0), so the crystal may distort at 0 K, and all of this is for the undistorted structure.", "The remaining notes are on the crystal's structure and ground state.", "In r²SCAN, a gap as narrow as this crystal's is often half the real one, or less."]}, "run_times": {"this_property": ["r²SCAN DFPT Γ-point phonons, permittivity and Born charges with their ground state (9 atoms, 375 k-points, 1,029-point k-mesh for the density and further k-points of its own for the field's response): 50 s on 16 vCPUs (AMD EPYC).", "r²SCAN DFPT Γ-point phonons with their ground state (9 atoms, 1,296 k-points): 39 s on 16 vCPUs (AMD EPYC).", "r²SCAN DFPT Raman tensors and χ⁽²⁾ with their ground state (9 atoms, 81 k-points, 1,029-point k-mesh for the density and further k-points of its own for the field's response): 5.5 min on 16 vCPUs (AMD EPYC).", "Together these used 1.9 vCPU-hours."]}}